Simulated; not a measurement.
{"formula": "YSc2Mg6", "space_group": "P6/mmm", "property": "orbital make-up of the electronic states", "method": {"name": "r²SCAN, with Löwdin's projections of the states", "program": "our DFT code", "known_error": "In our tests on 61 crystals, our DFT code and VASP agreed within 0.05 eV on a centre and 1 point on a share nine times in ten, but another choice of orbitals often changes a share by 10 to 60% of itself, and typically moves a centre by 0.1 eV, or by 0.3 for an early metal's d and 0.7 for a metal's p."}, "notes": ["Our DFT code projects the states on free atoms' orbitals, made orthogonal by Löwdin's method, and our own script averages over energy, so counts and shares are approximate.", "A shell's centre is the mean energy of the middle 80% of its filled states, over all its element's atoms, and its marks are the means around their 10% and 90% points. Its count includes its share of the bonds, so a formally empty shell has one too.", "Energies are from the Fermi level, and states are counted down to −17 eV. A shell may have gaps between its marks, so its centre is a mean and needn't be a level. Weight in a distant band can pull a mark far out, and the centre too.", "Densities of states are of both spins, and are converged to about 5%, except beside narrow peaks and in dips. Those at the Fermi level are averaged over about 0.1 eV, so beside a steep edge they take in its tail.", "The rest of the states lies in shells that aren't named, such as most elements' outer s, or in no orbital, as between the atoms. Most metals' empty p shells aren't projected on, so their neighbours' counts and shares take in part of that weight.", "The d shells of Y and Sc are wide enough to take in part of the neighbours' states, so their weight in the filled states and at the Fermi level can be too high."], "values": {"filled_shells": {"Y 4d": {"electrons_per_atom": 2.8, "centre_eV": -1.22, "lower_mark_eV": -3.1, "upper_mark_eV": -0.2}, "Sc 3d": {"electrons_per_atom": 2.0, "centre_eV": -0.9, "lower_mark_eV": -2.7, "upper_mark_eV": -0.1}}, "states_at_the_fermi_level_per_eV_per_atom": 0.76, "mean_states_per_eV_per_atom_in_ranges_from_the_fermi_level": {"−1.5 to 0 eV": 0.7, "−0.3 to 0 eV": 0.9, "0 to 0.3 eV": 0.86, "0 to 1.5 eV": 0.89}, "shares_at_the_fermi_level_percent": {"Sc 3d": 45, "Y 4d": 17, "the rest": 37}, "states_at_the_fermi_level_per_eV_per_atom_of_its_element": {"Y 4d": 1.2, "Sc 3d": 1.57}}, "structure": {"cell": {"a": 8.855, "c": 3.221}, "sites": [["Y", "1a", 0, 0, 0], ["Sc", "2c", "1/3", "2/3", 0], ["Mg", "6k", 0.3381, 0, 0.5]], "relaxed_in": "r²SCAN", "starting_structure": "a calculated one from the Alexandria database"}, "ground_state": {"method": "r²SCAN", "program": "our DFT code", "energy_above_hull_meV_per_atom": 40, "magnetic_order": "none"}, "notes_on_the_results": {"notes": ["Within 1.5 eV of the Fermi level the density of states, per eV and atom and averaged over about 0.1 eV, is highest (1.42) at +1.20 eV. Within 1.5 eV of the Fermi level it is lowest (0.47) at the lower end of that range."]}, "run_times": {"this_property": ["Our DFT code, r²SCAN single point with density of states (9 atoms, 275 k-points, 1,620-point k-mesh for the density of states): 13 s on 16 vCPUs (AMD EPYC)."]}}